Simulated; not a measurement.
{"formula": "Ta2PdPt6", "space_group": "C2/m", "property": "plasma frequency and Fermi velocity", "method": {"name": "r²SCAN", "program": "The DFT code and BoltzTraP2 26.3.1", "known_error": "In our tests on 28 metals, its plasma frequencies missed the measured ones by 13% in the median and were mostly too high, most of all in the magnets Fe and FeSn, at 1.7 and 2.6 times the measured."}, "notes": ["BoltzTraP2 interpolated the bands from 1171 irreducible k-points. The sums over the Fermi surface are at 300 K, without spin–orbit coupling. The plasma frequency is Drude's, unscreened. All electrons are taken to have one mean free path λ, which isn't calculated. Correlations that make electrons heavier are left out."], "structure": {"cell": {"a": 11.991, "b": 3.89, "c": 6.347, "beta": 108.58}, "sites": [["Ta", "4i", 0.4393, 0, 0.6739], ["Pd", "2a", 0, 0, 0], ["Pt", "4i", 0.1019, 0, 0.6644], ["Pt", "4i", 0.2193, 0, 0.3368], ["Pt", "4i", 0.3358, 0, 0.9955]], "relaxed_in": "r²SCAN", "starting_structure": "a calculated one from the Alexandria database"}, "values": {"plasma_frequency_eV": 3.21, "rms_fermi_velocity_1e5_m_per_s": 3.63, "resistivity_times_mean_free_path_1e-16_ohm_m2": 18.6, "lowest_plasma_frequency_eV": 2.92, "highest_plasma_frequency_eV": 3.42, "resistivity_times_mean_free_path_along_best_axis_1e-16_ohm_m2": 15.7, "resistivity_times_mean_free_path_along_worst_axis_1e-16_ohm_m2": 23.9}, "ground_state": {"method": "r²SCAN", "program": "dft", "energy_above_hull_meV_per_atom": 70, "magnetic_order": "none"}, "notes_on_the_results": {"notes": ["The plasma frequency is 3.42 eV along b, 3.27 at 10° from a and 2.92 at 10° from the normal to the ab plane, with a root mean square of 3.21. On their own k-mesh, these sums have 0.47 states per eV and atom at the Fermi level.", "The resistivity times λ is 15.7 × 10⁻¹⁶ Ω m² along b, 18.0 at 8° from a and 23.9 at 8° from the normal to the ab plane, with a harmonic mean of 18.6."]}, "run_times": {"this_property": ["r²SCAN single point with band energies, 5 runs (9 atoms, 360 k-points): from 12 s (bands at 153 k-points) to 28 s (bands at 1,171 k-points) on 16 vCPUs (Intel Xeon), summing to 1.7 min.", "BoltzTraP2, band interpolation and Boltzmann transport, 3 runs (9 atoms, 5 bands): from 2 s (153 irreducible k-points) to 7 s (1,171 irreducible k-points) on 4 vCPUs (AMD EPYC), summing to 12 s.", "Together these used 27 vCPU-minutes."]}}